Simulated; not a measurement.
{"formula": "Rb3AgSe2", "space_group": "R-3c", "property": "refractive index and optical absorption", "method": {"name": "r²SCAN+rVV10 by independent particles, moved to HSE06's gap, without excitons, local fields, phonons or spin–orbit coupling", "program": "dft", "known_error": "In our tests on 54 crystals with direct gaps over 1.2 eV, it missed the refractive index measured below the gap by 3% on average, while Abbe numbers were about a quarter too high, and absorption near the edge was often only half the measured."}, "notes": ["The onsets share the error of HSE06's gap. In our tests on 80 compounds of Cu or Ag, HSE06 missed the measured gap by 0.35 eV on average, and was usually too narrow.", "The remaining notes are on the crystal's structure and ground state.", "r²SCAN+rVV10 puts Cu's and Ag's filled d levels too high, so such a compound's gap is typically 0.6 to 1.1 eV too narrow, and can close."], "caution": "Some of these results are doubtful; see the notes after them.", "structure": {"cell": {"a": 9.208, "c": 18.917}, "sites": [["Rb", "18e", 0.2819, 0, 0.25], ["Ag", "6b", 0, 0, 0], ["Se", "12c", 0, 0, 0.1296]], "relaxed_in": "r²SCAN+rVV10", "starting_structure": "a calculated one from the Open Quantum Materials Database"}, "values": {"refractive_index_at_long_wavelengths": 1.92, "electronic_permittivity": 3.68, "refractive_index_at_589_nm": 2.02, "refractive_index_at_589_nm_by_polarisation": {"across c": 1.92, "along c": 2.19}, "birefringence_at_long_wavelengths": 0.22, "birefringence_at_589_nm": 0.27, "abbe_number": 12, "onset_of_direct_absorption_at_1_per_μm_eV": 3.4, "onset_above_band_gap_eV": 0.54, "onset_of_direct_absorption_at_10_per_μm_eV": 3.89, "direct_absorption_at_589_nm_per_μm": 0, "efficiency_of_an_ideal_solar_cell_0.5_μm_thick_by_direct_absorption_percent": 1.8}, "ground_state": {"method": "r²SCAN+rVV10", "program": "dft", "energy_above_hull_meV_per_atom": 1, "magnetic_order": "none"}, "notes_on_the_results": {"notes": ["Every transition is moved up by 0.59 eV, which makes the least direct gap 2.87 eV, as in HSE06. That is also its band gap.", "The transition across r²SCAN+rVV10's least direct gap, at Γ, is forbidden or nearly so: its Kane energy 2|p|²/m is under 0.01 eV. The first transition at that point whose mean Kane energy is 1 eV or more lies 0.52 eV higher.", "Direct absorption that is under 1 per μm, but can still matter in a thick piece, begins at the least direct gap of 2.87 eV.", "Some polarisation reaches 1 per μm at 3.39 eV, and at 3.64 eV all of them do, a spread of 0.25 eV. By axis, it is first reached at 3.39 eV across c and 3.64 eV along c.", "Up to 10 eV, the mean ε₂, smoothed by 0.1 eV, has peaks of 6.2 at 4.6 eV, 5.8 at 5.8 eV and 2.5 at 7.7 eV.", "Sunlight (AM1.5G) offers 2.6 mA/cm² above the band gap of 2.87 eV, of which a film 500 nm thick on a mirror, with no reflection at its front, absorbs 0.8. With only the radiative loss of a perfect absorber with that gap, a film's efficiency would be 1.8%.", "Spin–orbit coupling, which is left out, narrows the band gap by 0.10 eV, and may move the onsets by as much."]}, "run_times": {"this_property": ["HSE06 single point with band energies (12 atoms, 3×3×3 k-mesh, bands at 3 k-points): 21 s on 16 vCPUs (AMD EPYC).", "r²SCAN+rVV10 single point with independent-particle optics (12 atoms, 50 k-points, 156 bands, k·p interpolation between the k-points): 83 s on 4 vCPUs (Intel Xeon).", "r²SCAN+rVV10 single point with independent-particle optics (12 atoms, 50 k-points, 1 k-point for the optics, 26 empty bands): 44 s on 4 vCPUs (Intel Xeon).", "Together these used 14 vCPU-minutes."]}}